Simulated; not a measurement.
{"formula": "Na3ScF6", "space_group": "P2_1/c", "property": "point defect", "of": {"defect": "interstitial Na"}, "method": {"name": "r²SCAN supercell at one k-point, searched from several starting structures in PBEsol, corrected for its size, and set against HSE06's band edges", "program": "VASP 6.6.1, with our DFT code for the band edges and the permittivity, and pydefect 0.10.1 for the correction"}, "notes": ["Charges from +1 to −3 were calculated, in a supercell of 80 atoms whose images lie 11.1 Å apart. There, at one mean-value k-point, away from Γ, VASP relaxed eleven defect structures with PBEsol, and then, with r²SCAN, the best at each charge that the defect held. A relaxation stops, often at its first step in the second functional, once it is predicted to gain under 4 meV more in the first or 8 meV in the second, and that gain is counted. One that runs out of steps may have up to 50 meV left. The size correction (after Kumagai and Oba) uses a static permittivity of 7 to 67 by axis.", "Only its likeliest places were calculated, so a lower one may have been missed. Only the nearest neighbours are listed, so longer bonds may be left out.", "The remaining notes are on the crystal's structure and ground state.", "The gap of a halide in r²SCAN is typically 25 to 35% too narrow, by our tests."], "caution": "Some of these results are doubtful; see the notes after them.", "structure": {"cell": {"a": 5.536, "b": 5.792, "c": 9.666, "beta": 123.73}, "sites": [["Na", "2a", 0, 0, 0], ["Na", "4e", 0.221, 0.0596, 0.7399], ["Sc", "2d", 0.5, 0, 0.5], ["F", "4e", 0.1474, 0.1792, 0.4455], ["F", "4e", 0.2483, 0.7137, 0.4198], ["F", "4e", 0.3966, 0.0682, 0.2681]], "relaxed_in": "r²SCAN", "starting_structure": "a measured one from the Crystallography Open Database"}, "values": {"stable_charges": null, "transition_levels": null, "formation_energy_with_fermi_level_at_valence_band_top_eV": null, "formation_energy_with_fermi_level_in_mid_gap_eV": null}, "ground_state": {"method": "r²SCAN", "program": "our DFT code", "energy_above_hull_meV_per_atom": 0, "magnetic_order": "none"}, "notes_on_the_results": {"notes": ["The band edges are HSE06's, by our DFT code, 9.3 eV apart. Aligned by the mean electrostatic potential, HSE06's valence-band top lies 1.05 eV below r²SCAN's, and its conduction-band bottom 0.29 eV above r²SCAN's, whose gap is 7.99 eV with the supercell's settings. Unless it is said below, a deep level stays put while those edges move, so its depth changes by that edge's shift.", "The defect's levels aren't settled, since at a charge of −2 and −3 a run didn't finish or didn't settle.", "The study goes on without counting those runs of the defect, so none of the numbers below is settled. That leaves no calculated state at a charge of −2 and −3, though one there may be stable. It may lie far lower, so any formation energy below may be far too high, and any charge beyond those that were calculated is a guess. As the Fermi level rises through the gap, the defect's charge goes from +1 to 0. (+1/0) lies 6.75 eV above the valence-band top and 2.58 eV below the conduction-band bottom: its electron traps itself on a single Sc (one with 6 F neighbours). That comes from the closed shell's own orbital, counted from the band edge, which avoids the self-interaction that spreads such a carrier. This level moves with that edge, so HSE06's shift is no part of its depth. A missing state could only deepen the donor level.", "At a charge of +1, it has 5 F at 2.09 to 2.28 Å, and one Na atom has moved 1.1 Å away from it. At a charge of 0 the defect has the trapped electron. 93% of its orbital is on one Sc. The Sc's 6 bonds to F, of 2.00 to 2.08 Å, lengthen by between 0.09 and 0.24 Å.", "Formation energy, not settled: −1.59 eV with the Fermi level in mid-gap (−6.26 eV at the valence-band top and 0.50 eV at the conduction-band bottom), under the conditions of growth that favour the defect most, with a chemical potential, counted from the element at 0 K, of −0.07 eV for Na, in equilibrium with elemental Sc and solid NaF from the Materials Project. Under the conditions that favour it least, it costs 4.84 eV more. Where the energy is below zero, the defect would form until it had moved the Fermi level.", "At a charge of 0 the defect can capture a hole from the valence-band top, which frees 6.75 eV. Its luminescence isn't settled, since its levels aren't, so these numbers are only for information. The atoms then move, by 3.9 amu^½ Å in mass-weighted distance, and give 1.94 eV to phonons, so the emission peaks at 4.81 eV. Of that relaxation, 0.70 eV is the correction for the cell's size, mostly for the ions' polarisation beyond it. The motion and its forces are only those within the cell. By the forces that set off that motion, the phonons' mean energy is 49 meV, and so the Huang–Rhys factor is 40. That makes the band 0.72 eV wide at half its height in the cold, and 0.84 eV at 300 K. The two states' parabolas cross 3.0 eV up, which is the classical barrier to capture without light. Any error in HSE06's gap passes into these energies.", "At a charge of −2 and −3 at least one starting structure didn't settle, or rearranged the whole cell, and is left out."], "on_the_method": {"known_error": "This sort of defect wasn't checked systematically, but donors' levels deeper than 0.1 eV were 0.4 eV from measured ones on average, and anion vacancies' 0.6 eV; formation energies were 0.5 eV off for Schottky and Frenkel pairs, nearly all in halides, and a like calculation of neutral oxygen vacancies was 0.8 eV off."}}, "run_times": {"this_property": ["Our DFT code, r²SCAN single point (20 atoms, 36 k-points): 8 s on 4 vCPUs (AMD EPYC).", "Our DFT code, HSE06 single point with band energies (20 atoms, 24 k-points, bands at 8 k-points): 95 s on 16 vCPUs (AMD EPYC).", "Our DFT code, r²SCAN single point with band energies (20 atoms, 72 k-points, bands at 4 k-points): 17 s on 4 vCPUs (AMD EPYC).", "Our DFT code, r²SCAN DFPT Γ-point phonons, permittivity and Born charges with their ground state (20 atoms, 36 k-points, further k-points of its own for the field's response): 33 s on 16 vCPUs (AMD EPYC).", "pydefect, finite-size charge corrections, 16 runs: 2 to 4 s each on 4 vCPUs, summing to 48 s.", "Its runs, timed or not, include those on the perfect crystal, and any on an element, but not those behind its hull of competing phases."]}}